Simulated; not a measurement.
{"formula": "KB3O5", "space_group": "P2_1/c", "property": "relaxed structure and ground state", "method": {"name": "revPBE+D3", "program": "dft", "in_general": "The crystal is relaxed with density functional theory in a plane-wave PAW code, using revPBE+D3, with spin. That is revPBE, a GGA functional, with the D3(BJ) correction for dispersion forces. DFT starts from a learned potential's guess (PET-MAD or PET-OMat) where that lies near the starting structure, and from the starting structure too where the guess goes far. A few collinear magnetic orders are tried wherever a moment survives, and the relaxation keeps the starting symmetry unless such an order lowers it. All this is at 0 K, for perfectly ordered crystals, without zero-point energy, spin–orbit coupling or a Hubbard U."}, "structure": {"cell": {"a": 9.375, "b": 6.696, "c": 21.202, "beta": 94.55}, "sites": [["K", "4e", 0.0699, 0.0541, 0.2636], ["K", "4e", 0.2245, 0.7033, 0.5399], ["K", "4e", 0.4016, 0.6903, 0.3829], ["B", "4e", 0.0184, 0.2051, 0.1114], ["B", "4e", 0.1041, 0.1392, 0.9013], ["B", "4e", 0.1461, 0.0068, 0.422], ["B", "4e", 0.2038, 0.0755, 0.6677], ["B", "4e", 0.2594, 0.2404, 0.5714], ["B", "4e", 0.3317, 0.2481, 0.9635], ["B", "4e", 0.3545, 0.7042, 0.2164], ["B", "4e", 0.4146, 0.0214, 0.2782], ["B", "4e", 0.4845, 0.2186, 0.3713], ["O", "4e", 0.0156, 0.0021, 0.8702], ["O", "4e", 0.0582, 0.1595, 0.3951], ["O", "4e", 0.0822, 0.1914, 0.669], ["O", "4e", 0.1122, 0.6907, 0.9141], ["O", "4e", 0.1212, 0.1944, 0.0618], ["O", "4e", 0.2227, 0.9214, 0.7093], ["O", "4e", 0.2302, 0.0938, 0.9345], ["O", "4e", 0.2709, 0.0475, 0.4573], ["O", "4e", 0.3035, 0.1212, 0.6238], ["O", "4e", 0.3211, 0.8732, 0.2574], ["O", "4e", 0.3625, 0.209, 0.0317], ["O", "4e", 0.3793, 0.1084, 0.3356], ["O", "4e", 0.3927, 0.7231, 0.6542], ["O", "4e", 0.4664, 0.2285, 0.9325], ["O", "4e", 0.4685, 0.5809, 0.2505]], "relaxed_in": "revPBE+D3", "starting_structure": "one from the Crystallography Open Database (Filatov et al., 2004), in which we moved two misplaced O atoms to complete its borate groups", "before_relaxation": {"space_group": "P2_1/c", "cell": {"a": 9.319, "b": 6.648, "c": 21.094, "beta": 94.38}, "sites": [["K", "4e", 0.0681, 0.0364, 0.2601], ["K", "4e", 0.2305, 0.6987, 0.5378], ["K", "4e", 0.4034, 0.6857, 0.3836], ["B", "4e", 0.0176, 0.2026, 0.112], ["B", "4e", 0.106, 0.1423, 0.9003], ["B", "4e", 0.1471, 0.0038, 0.4208], ["B", "4e", 0.2006, 0.0729, 0.6672], ["B", "4e", 0.255, 0.2394, 0.5708], ["B", "4e", 0.3315, 0.2496, 0.9634], ["B", "4e", 0.3526, 0.7031, 0.2159], ["B", "4e", 0.4161, 0.0157, 0.279], ["B", "4e", 0.4854, 0.2147, 0.3722], ["O", "4e", 0.0178, 0.0047, 0.8698], ["O", "4e", 0.0616, 0.157, 0.3927], ["O", "4e", 0.0824, 0.194, 0.6693], ["O", "4e", 0.1127, 0.6931, 0.9129], ["O", "4e", 0.1206, 0.1919, 0.0627], ["O", "4e", 0.2214, 0.916, 0.7075], ["O", "4e", 0.2298, 0.0962, 0.9343], ["O", "4e", 0.2695, 0.0461, 0.4576], ["O", "4e", 0.2992, 0.1155, 0.6224], ["O", "4e", 0.3292, 0.8743, 0.2507], ["O", "4e", 0.36, 0.2093, 0.0316], ["O", "4e", 0.3835, 0.098, 0.3376], ["O", "4e", 0.3934, 0.7232, 0.6542], ["O", "4e", 0.4656, 0.2299, 0.9328], ["O", "4e", 0.4668, 0.5771, 0.2489]]}}, "values": {"volume_Å3_per_atom": 12.28, "density_g_per_cm3": 2.28, "formation_energy_eV_per_atom": -2.351, "band_gap_eV": 5.58, "least_direct_gap_eV": 5.58, "magnetic_order": "none"}, "notes_on_the_results": {"notes": ["Relaxed KB₃O₅: space group P2_1/c, 108 atoms in the primitive cell, 12.28 Å³ per atom, 2.28 g/cm³", "Neighbours: K1 has 7 O at 2.64 to 3.19 Å [1 more O at 3.58 Å]. K2 and K3 have 10 O at 2.75 to 3.50 Å [1 more O at 3.75 to 3.83 Å]. B1, B6 and B7 have 4 O at 1.47 to 1.50 Å. B2, B3, B4, B5, B8 and B9 have 3 O at 1.36 to 1.42 Å. O1 and O13 have 2 B at 1.37 to 1.48 Å (122 to 129° apart) and 2 K (1 at 2.79 to 2.91 and 1 at 3.35 to 3.50 Å). O2, O4, O7, O8, O10, O11, O12 and O14 have 2 B at 1.36 to 1.50 Å (118 to 133° apart) and 2 K at 2.66 to 3.22 Å. O3 has 2 B at 1.38 and 1.49 Å (122° apart) and 2 K at 2.64 and 2.66 Å. O5, O6 and O15 have 2 B at 1.36 to 1.49 Å (121 to 124° apart) and 1 K at 2.85 to 3.02 Å. O9 has 2 B at 1.40 and 1.41 Å (119° apart) and 2 K at 3.05 and 3.37 Å. The shortest K–B distance is 3.15 Å and K–K 3.62 Å.", "DFT ends in this structure both from the starting structure and from a learned potential's guess.", "Formation energy: −2.351 eV per atom, from bcc K (space group Im-3m), α-rhombohedral B (space group R-3m) and O₂ molecules.", "Magnetism: no moments survive from a start with parallel spins.", "Band gap (revPBE+D3): 5.58 eV, direct, at Γ."]}, "run_times": {"this_calculation": ["The learned potential PET-MAD, first guess at the structure, which DFT may not use (108 atoms): 45 s on 4 vCPUs (AMD EPYC).", "revPBE+D3 single point, 3 runs (108 atoms): from 21 s (8 k-points, spin-polarised) to 40 s (36 k-points) on 16 vCPUs (AMD EPYC), summing to 82 s.", "revPBE+D3 relaxation, 2 runs (108 atoms): 20 s (9 k-points, 7 steps) and 24 s (8 k-points, 8 steps) on 16 vCPUs (AMD EPYC).", "revPBE+D3 single point with band energies, 2 runs (108 atoms, 8 k-points): 14 s (bands at 5 k-points) and 3.3 min (bands at 54 k-points) on 16 vCPUs.", "s-dftd3, D3 dispersion energies at several volumes (108 atoms): 1 s on 4 vCPUs (AMD EPYC).", "Together these used 93 vCPU-minutes."]}}